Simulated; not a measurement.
{"formula": "DyFeGe2", "space_group": "P2_1/m", "property": "magnetic ground state among collinear orders", "method": {"name": "r²SCAN", "program": "our DFT code", "known_error": "On metals of V to Ni other than oxides and halides in our tests, it told rightly whether a magnet has a net moment or is an antiferromagnet in 82 of 96, made strong magnets' net moments 14% too large on average, and gave moments to 13 of 22 that have no magnetic order. Its competing phases and elements may have used one too. Put on one zero, their energies agreed within 0.13 meV per atom in nine of ten, but about one magnetic run in fifty ended in another state."}, "notes": ["The moments are spins alone, and a site's is that within a sphere whose radius is about 0.4 of its atom's shortest bond.", "Dy is calculated as trivalent, with its 4f electrons held in the core, so their moment and levels are left out. Its PAW file is pslibrary's, regenerated with an added f projector that was set by agreement with VASP.", "r²SCAN puts the magnetic metals Cr, Fe and Co too low in energy beside many of their compounds, so one that has been made can seem unstable, most of all where that element is among its competing phases.", "r²SCAN can give a metal moments that are too large, or that the real one lacks, and can choose the wrong order."], "caution": "Some of these results are doubtful; see the notes after them.", "structure": {"cell": {"a": 4.31, "b": 4.183, "c": 8.274, "beta": 103.54}, "sites": [["Dy", "2e", 0.14, 0.25, 0.2156], ["Fe", "2e", 0.3706, 0.25, 0.6231], ["Ge", "2e", 0.4193, 0.25, 0.9057], ["Ge", "2e", 0.8002, 0.25, 0.4996]], "relaxed_in": "r²SCAN", "starting_structure": "a calculated one from the Materials Project"}, "values": {"magnetic_order_without_4f_moments": "antiferromagnetic", "kind_of_order_is_decided_in_this_method": true, "net_moment_without_4f_moments_μB_per_formula_unit": 0.0, "site_moments_without_4f_moments_μB": {"Fe": [1.75, -1.75]}, "list_of_orders_from_another_structure_or_filling": [{"order": "the ground state's order (spins opposed in half of the Fe–Fe pairs at 3.58 Å, all at 4.29 Å, none at 4.31 Å and all at 6.40 Å)", "energy_meV_per_magnetic_atom": -18.6}, {"order": "spins opposed in half of the Fe–Fe pairs at 3.58 Å, none at 4.29 Å, all at 4.31 Å and half at 6.40 Å", "energy_meV_per_magnetic_atom": -16.4}, {"order": "spins opposed in half of the Fe–Fe pairs at 3.58 Å, all at 4.29 Å, none at 4.31 Å and none at 6.40 Å", "energy_meV_per_magnetic_atom": -11.1}, {"order": "parallel spins", "energy_meV_per_magnetic_atom": 0}, {"order": "spins opposed in all of the Fe–Fe pairs at 3.58 Å, none at 4.29 Å, none at 4.31 Å and none at 6.40 Å", "energy_meV_per_magnetic_atom": 4.0}]}, "ground_state": {"method": "r²SCAN", "program": "our DFT code", "energy_above_hull_meV_per_atom": 83}, "notes_on_the_results": {"notes": ["By their coarse meshes of k-points, the list's energies can be several meV off.", "The runs in the list of orders had another structure, spin state or filling of the orbitals than the ground state, so their energies don't measure the coupling of its spins.", "The crystal's relaxation began in space group Cmcm with 8 atoms in the primitive cell, and didn't keep that symmetry.", "Spins are parallel out to 3.29 Å, and opposed in all of the Fe–Fe pairs at 3.96 Å and in none at 4.18 Å. The spins form alternating (101) layers, 3.4 Å apart.", "This is the lowest state found from 14 collinear starts. The list's distances and energies, per Fe, are from rougher runs with fewer k-points, on the structure to which parallel spins first relaxed. With the two compared states relaxed and with the full k-points, this state lies 69 meV per Fe below parallel spins. The list leaves out further states, from +8.8 up.", "This order ends lower than in the list, after a relaxation that strains the crystal by up to 3.1% and shifts atoms by up to 0.25 Å.", "Parallel spins gain 154 meV per Fe by a distortion that changes the crystal's symmetry, to which an opposed order led, and the comparison allows for that."]}}